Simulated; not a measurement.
{"subject": "A step of wet etching: the Si–N bond of Si(NH₂)(OH)₂–NHSiH₃, attacked in water by H₃PO₄ with H₃O⁺, with 3 further water molecules", "context": "The cluster is a free molecule that stands for one site of silicon nitride, with no lattice to hold it. The etchant is met in hot phosphoric acid. Clusters and etchants are crossed systematically, so this needn't be a workable etch, and one step's rate isn't a film's etch rate.", "cluster_smiles": "N[Si:1](O)(O)[NH:2][SiH3]", "etchant_smiles": "[OH:3]P(O)(O)=O.[OH3+]", "numbered_atoms": "1 is the centre, 2 leaves it, and 3 or an atom like it attacks. Protons on N, O, S and halogens are free to move, so the names are of the starting forms.", "total_charge": 1, "method": {"search": "A learned potential (OrbMol-v2), with a correction for the solvent that we fitted to DFT, searched at random for the complexes, intermediates and saddles, with protons passing directly or by way of the other molecules. It kept only paths on which the named etchant breaks the named bond, though a water may bind the centre too, and which leave the cluster's other bonds whole. So an attack by another of the molecules, on another bond or on a capping group may be faster. Most of that search ran on a quicker network that we taught to copy the potential, which then refined the lowest. All structures are closed shells, so no path by way of radicals, or of the solid's own electrons and holes, was searched.", "structures_and_vibrations": "B3LYP-D4 in PySCF, in a C-PCM continuum of water with SMD's radii (but at least 2 Å for metals), then converged the lowest candidates, followed each saddle downhill to both its ends by relaxations in short steps, and gave the vibrations, by differences of its forces. Its basis is def2-SVP on H to F, and def2-TZVP on heavier atoms without the main groups' f functions, with diffuse functions on N, chalcogens and halogens. Every structure, vibration and energy here is from DFT or beyond. ", "energies": "Final energies are single points by PySCF, in the def2-TZVPD basis with density fitting, in SMD's continuum of water at 25 °C, with SMD18's radii for Br and I and at least 2 Å for each metal. Elements past Kr have def2's scalar-relativistic core potentials, and there is no other relativity, no spin–orbit coupling and no counterpoise correction. The second continuum is C-PCM, with 1.2 times the van der Waals radii (1.32 Å for H, and at least 2.4 Å for metals) and no surface tensions. The values in a vacuum are on the same structures. There most ions with two or more negative charges don't bind their last electrons, which only the basis holds in. CCSD(T) is a composite estimate of its basis limit in a vacuum, with ωB97M-V's solvation energy added: Hartree–Fock in quadruple zeta, MP2's correlation extrapolated from triple and quadruple zeta (both by PySCF), and Psi4's DLPNO-CCSD(T) less its local MP2 in triple zeta, with its normal cut-offs, but for a tight one on pairs and looser ones on triples. The bases are jun-cc-pV(n+d)Z for H, B to F and Al to Cl, cc-pwCVnZ for the d block, and aug-cc-pwCVnZ less its highest diffuse shell for the heavier p block, with core potentials from Cu on. The d block's outer cores and the heavier p block's d shells are correlated, and other cores are frozen. On 14 small reactions of ours, the local approximation was 0.014 eV (0.6% of their mean size) from canonical CCSD(T) on average, and at most 0.04 eV (3%), and bound every complex a little too weakly.", "charges_and_bond_orders": "Charges, Wiberg's bond orders (both in intrinsic atomic orbitals) and frontier levels are ωB97M-V's in SMD. Atoms are numbered by their lines in that point's own structure, and angles are in degrees.", "free_energies": "A free energy adds to each method's energy the zero-point and thermal terms of a rigid rotor and harmonic oscillator, with Grimme's free-rotor entropy for soft modes, at 1 mol/L. Each state is the lowest arrangement that was found for it, with no symmetry number or entropy of conformers, so values are for one bond. Changes of conformer and of hydrogen bonds, the moves of protons away from an intermediate's centre or within the reactants' and products' complexes, and a metal's uptake of water are all taken to be fast.", "barriers_and_rates": "The barrier is the largest rise in free energy along the path, from the separate reactants, their complex, or any intermediate that is reached before that rise's top. B3LYP-D4, with estimated thermal terms, judges which minima off the path are so reached. But where such a minimum seemed deep enough to raise the barrier, and its way in lay within about 30 kJ/mol of that top, ωB97M-V at 25 °C settles it for all methods. Every method's barrier is along the path that is lowest by ωB97M-V, which needn't be its own lowest. Rates are Eyring's, with no tunnelling or recrossing. The continuum is that of pure water at 25 °C at every temperature, which is a rough stand-in for a hot or concentrated bath, and its own entropy is counted in the energy. Bringing molecules together costs a gas's entropy here, so a barrier from the separate reactants probably grows too fast with temperature, by roughly 15 kJ/mol in 100 K, and these rates give no reliable activation energy."}, "known_errors": "These calculations missed their check against measurements, in every method. On 31 measured rates of molecules in water, ωB97M-V's barriers are 13 kJ/mol (17%) off on average, which is over a hundredfold in rate. It orders 49 of 53 clearly different pairs of molecules' rates rightly, but its differences are about as far off as the measured ones are large. Against 19 etch rates of Si, Ge and their compounds, each taken as one site's barrier, it's 27 kJ/mol (30%) off, and orders only 16 of 21 clear pairs rightly, so it doesn't predict selectivities. Its 22 activation energies are 30 kJ/mol (51%) too low on average. No molecule tested an oxidation, fluoride's attack on Si, or any bond of Si or Ge but Si–O, and nothing tested HfO₂, ZrO₂, a low-k film or any III–V compound but AlN. For Si–N bonds, ωB97M-V's barriers are 38 kJ/mol (40%) too low on average against six etch rates of silicon nitride, and they wrongly make it faster than silica in dilute HF. In our own tests, three new searches in place of the one, with an earlier and less thorough way of following them up, moved 102 barriers by 4 kJ/mol (6%) on average, 13 of them by over 10, and by at most 26. Converging and vibrating the structures again in a triple-zeta basis on every atom moved 21 smaller cases' barriers by 1.2 kJ/mol (1.4%) on average, and by at most 4. The forces leave out the grid's response. Adding it, on a finer grid, moved 34 structures' free energies by 0.3 kJ/mol on average (0.4% of a typical barrier), and by at most 3.", "separate_reactants": {"about": "The zero of every level is the cluster alone at 1 mol/L, and the etchant together with its waters at 1 mol/L, each in the continuum. That leaves out the coming together of H₃PO₄ and H₃O⁺ from a dilute bath, whose free energy is +10 kJ/mol by ωB97M-V at 1 mol/L, from three waters round each. The etchant's waters are arranged as in a further search, for forms with fewer hydrogen bonds, whose softer vibrations lower the free energy. ", "cluster": {"centre": "Si2", "centre's_charge": 1.86, "centre's_neighbours": [{"atoms": "Si2–N5", "group": "NH(Si), which leaves", "length_ang": 1.712, "bond_order": 0.77, "charge": -1.21, "hydrogen_bonds_accepted": 0}, {"atoms": "Si2–N1", "group": "NH₂", "length_ang": 1.702, "bond_order": 0.82, "charge": -1.06, "hydrogen_bonds_accepted": 0, "angle_from_the_leaving_atom": 106}, {"atoms": "Si2–O3", "group": "OH", "length_ang": 1.654, "bond_order": 0.73, "charge": -0.92, "hydrogen_bonds_accepted": 0, "angle_from_the_leaving_atom": 109}, {"atoms": "Si2–O4", "group": "OH", "length_ang": 1.652, "bond_order": 0.73, "charge": -0.92, "hydrogen_bonds_accepted": 0, "angle_from_the_leaving_atom": 116}], "highest_filled_eV": -9.801, "lowest_empty_eV": 0.714}, "etchant_with_its_waters": {"molecules": "H₄PO₄⁺ + 4 H₂O", "highest_filled_eV": -12.009, "imaginary_modes_counted_as_real_per_cm": ["22i"]}}, "mechanism": "associative: the centre takes a new group, and the bond breaks afterwards", "lowest_path_found": [{"point": "the reactants' complex", "molecules": "Si₂H₉N₂O₂⁺ + H₃PO₄ + 4 H₂O", "free_energy_at_25_C_kJ_per_mol": {"ωB97M-V": -24.4, "PBE0-D3(BJ)": -32.0, "r²SCAN-D4": -29.0, "LC-ωPBE-D3(BJ)": -23.7, "ωB97M-V in C-PCM": -23.3}, "energy_without_thermal_terms_by_ωB97M-V_kJ_per_mol": -114.8, "centre": "Si2", "centre's_charge": 1.89, "centre's_neighbours": [{"atoms": "Si2–N5", "group": "NH(Si), which leaves", "length_ang": 1.687, "bond_order": 0.84, "charge": -1.2, "hydrogen_bonds_accepted": 0}, {"atoms": "Si2–N1", "group": "NH₃", "length_ang": 1.842, "bond_order": 0.53, "charge": -0.81, "hydrogen_bonds_accepted": 0, "angle_from_the_leaving_atom": 109}, {"atoms": "Si2–O3", "group": "OH", "length_ang": 1.62, "bond_order": 0.81, "charge": -0.92, "hydrogen_bonds_accepted": 0, "angle_from_the_leaving_atom": 111}, {"atoms": "Si2–O4", "group": "OH", "length_ang": 1.616, "bond_order": 0.81, "charge": -0.92, "hydrogen_bonds_accepted": 0, "angle_from_the_leaving_atom": 110}]}, {"point": "saddle 1", "what": "Between the two ends of its descents, Si2–O11 forms.", "unstable_mode_per_cm": "93i", "that_mode_mostly_changes": ["Si2–O11"], "free_energy_at_25_C_kJ_per_mol": {"ωB97M-V": -7.5, "PBE0-D3(BJ)": -7.3, "r²SCAN-D4": -6.6, "LC-ωPBE-D3(BJ)": -5.6, "ωB97M-V in C-PCM": -8.7}, "energy_without_thermal_terms_by_ωB97M-V_kJ_per_mol": -102.5, "centre": "Si2", "centre's_charge": 1.84, "centre's_neighbours": [{"atoms": "Si2–N5", "group": "NH(Si), which leaves", "length_ang": 1.694, "bond_order": 0.84, "charge": -1.18, "hydrogen_bonds_accepted": 0}, {"atoms": "Si2–N1", "group": "NH₃", "length_ang": 1.862, "bond_order": 0.53, "charge": -0.78, "hydrogen_bonds_accepted": 0, "angle_from_the_leaving_atom": 100}, {"atoms": "Si2–O3", "group": "OH", "length_ang": 1.643, "bond_order": 0.74, "charge": -0.89, "hydrogen_bonds_accepted": 1, "angle_from_the_leaving_atom": 115}, {"atoms": "Si2–O4", "group": "OH", "length_ang": 1.638, "bond_order": 0.77, "charge": -0.9, "hydrogen_bonds_accepted": 0, "angle_from_the_leaving_atom": 123}, {"atoms": "Si2–O11", "group": "O(P)", "length_ang": 2.41, "bond_order": 0.16, "charge": -1.01, "hydrogen_bonds_accepted": 0, "angle_from_the_leaving_atom": 81}]}, {"point": "intermediate 1", "what": "an adduct", "molecules": "Si₂H₁₁PN₂O₆ + H₃O⁺ + 3 H₂O", "free_energy_at_25_C_kJ_per_mol": {"ωB97M-V": -31.4, "PBE0-D3(BJ)": -34.8, "r²SCAN-D4": -36.9, "LC-ωPBE-D3(BJ)": -33.1, "ωB97M-V in C-PCM": -25.7}, "energy_without_thermal_terms_by_ωB97M-V_kJ_per_mol": -136.8, "centre": "Si2", "centre's_charge": 1.81, "centre's_neighbours": [{"atoms": "Si2–N5", "group": "NH(Si), which leaves", "length_ang": 1.719, "bond_order": 0.79, "charge": -1.18, "hydrogen_bonds_accepted": 0}, {"atoms": "Si2–N1", "group": "NH₃", "length_ang": 1.957, "bond_order": 0.44, "charge": -0.76, "hydrogen_bonds_accepted": 0, "angle_from_the_leaving_atom": 92}, {"atoms": "Si2–O3", "group": "OH", "length_ang": 1.677, "bond_order": 0.69, "charge": -0.88, "hydrogen_bonds_accepted": 1, "angle_from_the_leaving_atom": 123}, {"atoms": "Si2–O4", "group": "OH", "length_ang": 1.674, "bond_order": 0.69, "charge": -0.9, "hydrogen_bonds_accepted": 1, "angle_from_the_leaving_atom": 121}, {"atoms": "Si2–O11", "group": "O(P)", "length_ang": 1.825, "bond_order": 0.47, "charge": -0.96, "hydrogen_bonds_accepted": 0, "angle_from_the_leaving_atom": 89}]}, {"point": "saddle 2", "what": "Between the two ends of its descents, H20 moves from O12 to N5.", "unstable_mode_per_cm": "900i", "that_mode_mostly_changes": ["N5–H20", "O12–H20"], "free_energy_at_25_C_kJ_per_mol": {"ωB97M-V": -13.5, "PBE0-D3(BJ)": -21.4, "r²SCAN-D4": -22.7, "LC-ωPBE-D3(BJ)": -20.7, "ωB97M-V in C-PCM": -6.0}, "energy_without_thermal_terms_by_ωB97M-V_kJ_per_mol": -112.8, "centre": "Si2", "centre's_charge": 1.83, "centre's_neighbours": [{"atoms": "Si2–N5", "group": "NH(Si), which leaves", "length_ang": 1.795, "bond_order": 0.63, "charge": -1.08, "hydrogen_bonds_accepted": 1}, {"atoms": "Si2–N1", "group": "NH₃", "length_ang": 1.969, "bond_order": 0.45, "charge": -0.77, "hydrogen_bonds_accepted": 0, "angle_from_the_leaving_atom": 90}, {"atoms": "Si2–O3", "group": "OH", "length_ang": 1.639, "bond_order": 0.79, "charge": -0.92, "hydrogen_bonds_accepted": 0, "angle_from_the_leaving_atom": 120}, {"atoms": "Si2–O4", "group": "OH", "length_ang": 1.674, "bond_order": 0.7, "charge": -0.86, "hydrogen_bonds_accepted": 1, "angle_from_the_leaving_atom": 118}, {"atoms": "Si2–O11", "group": "O(P)", "length_ang": 1.777, "bond_order": 0.5, "charge": -0.97, "hydrogen_bonds_accepted": 0, "angle_from_the_leaving_atom": 87}], "other_changing_bonds": [{"atoms": "N5–H20", "length_ang": 1.326, "bond_order": 0.39}, {"atoms": "O12–H20", "length_ang": 1.196, "bond_order": 0.44}]}, {"point": "intermediate 2", "what": "an adduct", "molecules": "Si₂H₁₂PN₂O₆⁺ + 4 H₂O", "free_energy_at_25_C_kJ_per_mol": {"ωB97M-V": -46.0, "PBE0-D3(BJ)": -49.0, "r²SCAN-D4": -50.0, "LC-ωPBE-D3(BJ)": -47.1, "ωB97M-V in C-PCM": -43.7}, "energy_without_thermal_terms_by_ωB97M-V_kJ_per_mol": -157.4, "centre": "Si2", "centre's_charge": 1.86, "centre's_neighbours": [{"atoms": "Si2–N5", "group": "NH₂(Si), which leaves", "length_ang": 1.944, "bond_order": 0.46, "charge": -0.94, "hydrogen_bonds_accepted": 0}, {"atoms": "Si2–N1", "group": "NH₃", "length_ang": 1.962, "bond_order": 0.46, "charge": -0.76, "hydrogen_bonds_accepted": 0, "angle_from_the_leaving_atom": 176}, {"atoms": "Si2–O3", "group": "OH", "length_ang": 1.651, "bond_order": 0.75, "charge": -0.89, "hydrogen_bonds_accepted": 0, "angle_from_the_leaving_atom": 86}, {"atoms": "Si2–O4", "group": "OH", "length_ang": 1.64, "bond_order": 0.76, "charge": -0.93, "hydrogen_bonds_accepted": 0, "angle_from_the_leaving_atom": 91}, {"atoms": "Si2–O9", "group": "O(P)", "length_ang": 1.68, "bond_order": 0.61, "charge": -0.98, "hydrogen_bonds_accepted": 0, "angle_from_the_leaving_atom": 90}]}, {"point": "saddle 3", "what": "Between the two ends of its descents, Si2–N5 breaks.", "unstable_mode_per_cm": "58i", "that_mode_mostly_changes": ["Si2–N5"], "free_energy_at_25_C_kJ_per_mol": {"ωB97M-V": -29.2, "PBE0-D3(BJ)": -31.4, "r²SCAN-D4": -35.8, "LC-ωPBE-D3(BJ)": -26.2, "ωB97M-V in C-PCM": -26.4}, "energy_without_thermal_terms_by_ωB97M-V_kJ_per_mol": -122.9, "centre": "Si2", "centre's_charge": 1.94, "centre's_neighbours": [{"atoms": "Si2–N5", "group": "NH₂(Si), which leaves", "length_ang": 2.959, "bond_order": 0.07, "charge": -1.01, "hydrogen_bonds_accepted": 0}, {"atoms": "Si2–N1", "group": "NH₃", "length_ang": 1.831, "bond_order": 0.55, "charge": -0.79, "hydrogen_bonds_accepted": 0, "angle_from_the_leaving_atom": 175}, {"atoms": "Si2–O3", "group": "OH", "length_ang": 1.61, "bond_order": 0.82, "charge": -0.88, "hydrogen_bonds_accepted": 0, "angle_from_the_leaving_atom": 76}, {"atoms": "Si2–O4", "group": "OH", "length_ang": 1.601, "bond_order": 0.84, "charge": -0.92, "hydrogen_bonds_accepted": 0, "angle_from_the_leaving_atom": 80}, {"atoms": "Si2–O9", "group": "O(P)", "length_ang": 1.634, "bond_order": 0.69, "charge": -0.97, "hydrogen_bonds_accepted": 0, "angle_from_the_leaving_atom": 78}], "other_imaginary_modes_counted_as_real_per_cm": ["3i"]}, {"point": "the products' complex", "molecules": "SiH₆PNO₆ + SiH₆N⁺ + 4 H₂O", "free_energy_at_25_C_kJ_per_mol": {"ωB97M-V": -59.8, "PBE0-D3(BJ)": -66.2, "r²SCAN-D4": -66.4, "LC-ωPBE-D3(BJ)": -58.7, "ωB97M-V in C-PCM": -54.1}, "energy_without_thermal_terms_by_ωB97M-V_kJ_per_mol": -169.4, "centre": "Si2", "centre's_charge": 1.94, "centre's_neighbours": [{"atoms": "Si2–N5", "group": "NH₃(Si), which leaves", "length_ang": 4.245, "bond_order": 0, "charge": -0.8, "hydrogen_bonds_accepted": 0}, {"atoms": "Si2–N1", "group": "NH₃", "length_ang": 1.824, "bond_order": 0.55, "charge": -0.81, "hydrogen_bonds_accepted": 0}, {"atoms": "Si2–O3", "group": "OH", "length_ang": 1.605, "bond_order": 0.84, "charge": -0.91, "hydrogen_bonds_accepted": 0}, {"atoms": "Si2–O4", "group": "OH", "length_ang": 1.606, "bond_order": 0.83, "charge": -0.91, "hydrogen_bonds_accepted": 0}, {"atoms": "Si2–O9", "group": "O(P)", "length_ang": 1.619, "bond_order": 0.73, "charge": -0.99, "hydrogen_bonds_accepted": 0}]}], "ways_into_side_wells": [{"from": "the reactants' complex", "to": "an adduct", "point": "saddle 4", "what": "Between the two ends of its descents, Si2–O15 forms.", "unstable_mode_per_cm": "122i", "that_mode_mostly_changes": ["Si2–O15"], "free_energy_at_25_C_kJ_per_mol": {"ωB97M-V": 5.1, "PBE0-D3(BJ)": 3.0, "r²SCAN-D4": 0.7, "LC-ωPBE-D3(BJ)": 5.0, "ωB97M-V in C-PCM": 11.2}, "energy_without_thermal_terms_by_ωB97M-V_kJ_per_mol": -95.5, "centre": "Si2", "centre's_charge": 1.85, "centre's_neighbours": [{"atoms": "Si2–N5", "group": "NH(Si), which leaves", "length_ang": 1.722, "bond_order": 0.76, "charge": -1.18, "hydrogen_bonds_accepted": 1}, {"atoms": "Si2–N1", "group": "NH₃", "length_ang": 1.865, "bond_order": 0.53, "charge": -0.77, "hydrogen_bonds_accepted": 0, "angle_from_the_leaving_atom": 101}, {"atoms": "Si2–O3", "group": "OH", "length_ang": 1.627, "bond_order": 0.79, "charge": -0.89, "hydrogen_bonds_accepted": 0, "angle_from_the_leaving_atom": 120}, {"atoms": "Si2–O4", "group": "OH", "length_ang": 1.63, "bond_order": 0.78, "charge": -0.89, "hydrogen_bonds_accepted": 1, "angle_from_the_leaving_atom": 117}, {"atoms": "Si2–O15", "group": "OH₂", "length_ang": 2.413, "bond_order": 0.17, "charge": -0.72, "hydrogen_bonds_accepted": 0, "angle_from_the_leaving_atom": 80}]}, {"from": "an adduct", "to": "an adduct", "point": "saddle 5", "what": "Between the two ends of its descents, H31 moves from O11 to N5 and H34 moves from O15 to O10.", "unstable_mode_per_cm": "953i", "that_mode_mostly_changes": ["N5–H31", "O11–H31"], "free_energy_at_25_C_kJ_per_mol": {"ωB97M-V": -4.3, "PBE0-D3(BJ)": -13.8, "r²SCAN-D4": -16.9, "LC-ωPBE-D3(BJ)": -13.0, "ωB97M-V in C-PCM": 0.3}, "energy_without_thermal_terms_by_ωB97M-V_kJ_per_mol": -97.3, "centre": "Si2", "centre's_charge": 1.84, "centre's_neighbours": [{"atoms": "Si2–N5", "group": "NH(Si), which leaves", "length_ang": 1.796, "bond_order": 0.62, "charge": -1.07, "hydrogen_bonds_accepted": 1}, {"atoms": "Si2–N1", "group": "NH₃", "length_ang": 1.927, "bond_order": 0.47, "charge": -0.77, "hydrogen_bonds_accepted": 0, "angle_from_the_leaving_atom": 92}, {"atoms": "Si2–O3", "group": "OH", "length_ang": 1.642, "bond_order": 0.78, "charge": -0.9, "hydrogen_bonds_accepted": 0, "angle_from_the_leaving_atom": 120}, {"atoms": "Si2–O4", "group": "OH", "length_ang": 1.661, "bond_order": 0.73, "charge": -0.87, "hydrogen_bonds_accepted": 1, "angle_from_the_leaving_atom": 117}, {"atoms": "Si2–O15", "group": "OH₂", "length_ang": 1.848, "bond_order": 0.45, "charge": -0.72, "hydrogen_bonds_accepted": 0, "angle_from_the_leaving_atom": 87}], "other_changing_bonds": [{"atoms": "N5–H31", "length_ang": 1.285, "bond_order": 0.42}, {"atoms": "O10–H34", "length_ang": 1.456, "bond_order": 0.22}, {"atoms": "O11–H31", "length_ang": 1.221, "bond_order": 0.41}, {"atoms": "O15–H34", "length_ang": 1.045, "bond_order": 0.61}]}], "net_reaction": {"about": "That bond's reaction with the neutral reagent, between separate molecules in the continuum with no explicit water, each at 1 mol/L but for water, which is pure. The form of N[Si](O)(O)OP(=O)(O)O that is used has NH₃(Si) and O(P) in place of the named form's NH₂(Si) and OH(P), since none was found that is clearly lower by ωB97M-V. Against eight measured equilibria, ωB97M-V's net reactions are 28 kJ/mol (109%) too favourable for the four in which HF replaces a borate's OH, and 6 (47%) off on average for the rest.", "smiles": "N[Si](O)(O)N[SiH3] + O=P(O)(O)O >> N[SiH3] + N[Si](O)(O)OP(=O)(O)O", "free_energy_at_25_C_kJ_per_mol": {"ωB97M-V": -43.5, "PBE0-D3(BJ)": -45.2, "r²SCAN-D4": -50.0, "LC-ωPBE-D3(BJ)": -45.0, "CCSD(T)": -43.3, "ωB97M-V in C-PCM": -39.1}, "energy_without_thermal_terms_by_ωB97M-V_kJ_per_mol": -55.3}, "other_saddles_or_held_points": {"about": "These are the structures' own B3LYP-D4 energies, with no thermal terms, above the reactants' complex. None is on the paths above.", "list": [{"between": ["the products' complex", "an adduct"], "is_a_saddle": true, "energy_kJ_per_mol": 39.6, "changing_bonds_ang": ["Si–N 3.02"]}, {"between": ["an adduct", "an adduct"], "is_a_saddle": true, "energy_kJ_per_mol": 45.3, "changing_bonds_ang": ["Si–O 2.73"]}, {"between": ["an adduct", "an adduct"], "is_a_saddle": true, "energy_kJ_per_mol": 52.5, "changing_bonds_ang": ["Si–O 2.65", "O–H 1.04", "O–H 1.50"]}]}, "starts_in_the_search": 9434, "series": ["Si–NHSiH₃, with NH₂ or OH on the centre, in which what changes is the number of OH groups on the centre", "Si(NH₂)(OH)₂–NHSiH₃ with each etchant"], "structures_ang": {"the separate cluster": ["N 1.125 -1.254 0.279", "Si 0.935 0.319 -0.343", "O 1.594 0.679 -1.817", "O 1.819 1.352 0.594", "N -0.753 0.600 -0.397", "Si -1.995 -0.100 0.591", "H 2.022 -1.561 0.650", "H 0.606 -2.039 -0.111", "H 1.221 0.232 -2.591", "H 1.634 1.355 1.545", "H -1.071 1.319 -1.048", "H -1.664 -0.005 2.036", "H -2.218 -1.538 0.284", "H -3.253 0.641 0.328"], "the reactants' complex": ["N 1.254 -0.827 1.118", "Si 2.103 -0.831 -0.517", "O 1.917 -2.341 -1.075", "O 1.373 0.344 -1.354", "N 3.732 -0.459 -0.281", "Si 4.506 1.096 -0.143", "O -2.429 -0.150 0.736", "P -2.142 0.699 -0.550", "O -3.505 1.045 -1.222", "O -1.244 0.010 -1.526", "O -1.593 2.083 -0.047", "O -1.178 -2.394 0.935", "O -5.303 2.271 0.169", "O 0.539 1.951 1.488", "O -0.700 -2.663 -1.698", "H 0.990 0.139 1.401", "H 1.853 -1.208 1.861", "H 1.003 -2.599 -1.363", "H 0.382 0.298 -1.462", "H 4.359 -1.265 -0.218", "H 5.094 1.553 -1.428", "H 3.483 2.078 0.290", "H 5.591 1.007 0.863", "H -1.973 -1.058 0.813", "H 0.387 2.309 2.377", "H -1.540 -3.094 1.500", "H -1.097 -2.761 0.021", "H -4.198 1.529 -0.652", "H -5.046 3.190 0.351", "H -5.419 1.869 1.045", "H -0.774 2.048 0.540", "H 1.294 2.453 1.134", "H 0.384 -1.399 1.124", "H -1.028 -1.738 -1.808", "H -1.074 -3.185 -2.424"], "saddle 1": ["N 2.004 -0.614 -2.194", "Si 1.100 -0.055 -0.664", "O -0.159 0.739 -1.360", "O 0.785 -1.578 -0.151", "N 2.276 0.937 0.044", "Si 2.327 1.889 1.501", "O -2.520 0.072 1.740", "P -1.333 1.081 1.603", "O -1.444 2.005 2.848", "O -1.638 2.049 0.395", "O -0.009 0.405 1.425", "O 0.189 -2.411 -3.571", "O -0.052 1.395 4.917", "O -1.847 -0.952 -2.492", "O -2.666 -1.801 -0.010", "H 2.260 0.165 -2.811", "H 1.414 -1.264 -2.755", "H -0.837 0.173 -1.833", "H 0.293 -1.622 0.683", "H 3.135 1.020 -0.504", "H 2.322 1.095 2.752", "H 1.270 2.923 1.568", "H 3.637 2.592 1.428", "H -2.578 -0.661 1.022", "H -0.902 1.732 3.674", "H -1.137 1.730 -0.411", "H 0.254 -3.324 -3.244", "H 0.262 -2.484 -4.536", "H 2.873 -1.120 -1.983", "H -0.408 0.631 5.400", "H 0.837 1.121 4.636", "H -2.495 -0.644 -3.144", "H -1.220 -1.546 -2.976", "H -2.428 -1.519 -0.927", "H -3.564 -2.160 -0.071"], "intermediate 1": ["N 2.411 -0.602 -1.470", "Si 1.131 0.211 -0.232", "O 0.369 0.806 -1.601", "O 0.715 -1.337 0.252", "N 2.371 1.076 0.586", "Si 2.192 2.159 1.927", "O -2.276 1.326 -0.370", "P -1.604 1.181 0.956", "O -2.210 -0.003 1.789", "O -1.880 2.516 1.766", "O -0.083 0.988 0.888", "O -2.668 -0.711 -1.921", "O -0.820 -0.467 -3.690", "O -1.544 -2.604 -0.645", "O -0.358 -1.536 2.818", "H 2.888 0.087 -2.060", "H 1.945 -1.256 -2.108", "H -0.211 -0.006 -3.064", "H -0.670 -2.210 -0.396", "H 3.334 0.937 0.284", "H 1.383 3.363 1.614", "H 3.566 2.614 2.272", "H 1.613 1.518 3.135", "H -0.456 1.294 -1.438", "H 0.149 -1.137 3.544", "H -1.494 2.549 2.659", "H -1.537 -0.600 2.246", "H -2.022 -0.578 -2.706", "H 3.138 -1.139 -0.986", "H -0.962 0.151 -4.424", "H -2.559 0.101 -1.314", "H -2.268 -1.510 -1.398", "H -1.340 -3.357 -1.220", "H -0.624 -2.415 3.134", "H 0.382 -1.411 1.173"], "saddle 2": ["N -1.819 1.988 -1.166", "Si -0.382 0.650 -1.011", "O 0.012 1.000 -2.563", "O -1.514 -0.520 -0.621", "N 0.337 1.594 0.336", "Si 2.120 1.629 0.506", "O 2.037 -2.474 -1.978", "P 1.220 -2.049 -0.812", "O -0.190 -2.771 -0.756", "O 1.979 -2.428 0.513", "O 0.920 -0.533 -0.763", "O -0.528 0.569 2.471", "O 0.565 -1.894 2.704", "O -3.139 0.486 2.093", "O 2.060 -0.348 -3.733", "H -1.454 2.911 -1.427", "H -2.365 2.118 -0.306", "H 1.092 -1.959 3.519", "H -3.369 -0.238 1.488", "H -0.120 1.044 1.452", "H 2.413 2.898 1.212", "H 2.561 0.492 1.335", "H 2.788 1.633 -0.811", "H 0.765 0.503 -2.978", "H 2.112 -1.172 -3.193", "H 1.476 -2.232 1.358", "H -0.920 -2.094 -0.667", "H -0.160 -0.351 2.570", "H -2.489 1.736 -1.901", "H -0.124 -2.574 2.795", "H -0.028 2.549 0.410", "H -1.526 0.489 2.385", "H -3.695 0.341 2.876", "H 1.830 -0.644 -4.627", "H -2.463 -0.351 -0.710"], "intermediate 2": ["N 2.478 0.123 1.252", "Si 0.530 0.244 1.442", "O 0.688 1.323 2.682", "O 0.369 -1.372 1.675", "N -1.388 0.482 1.646", "Si -2.044 2.167 1.702", "O -0.255 -0.975 -1.733", "P 0.360 0.383 -1.624", "O 0.444 0.843 -0.125", "O 1.800 0.479 -2.224", "O -0.392 1.514 -2.380", "O -2.735 -0.819 -0.602", "O 3.318 -1.382 -1.259", "O -2.905 1.560 -1.907", "O 1.232 -2.893 -0.449", "H 2.911 1.040 1.093", "H 2.920 -0.266 2.092", "H 1.563 1.589 2.999", "H 2.705 -2.129 -1.048", "H -1.872 -0.054 0.898", "H -1.965 2.632 3.100", "H -1.245 3.006 0.792", "H -3.452 2.100 1.256", "H 0.597 -2.385 -1.009", "H -1.656 -0.003 2.512", "H 2.790 -0.466 0.466", "H -3.323 -1.589 -0.614", "H -1.902 -1.088 -1.056", "H -3.033 0.686 -1.459", "H 2.442 -0.248 -1.907", "H 4.047 -1.747 -1.782", "H -3.439 1.522 -2.716", "H -1.411 1.557 -2.217", "H 0.810 -2.004 1.060", "H 1.012 -3.831 -0.558"], "saddle 3": ["N 3.173 0.342 1.147", "Si 1.371 0.232 1.456", "O 1.228 1.231 2.710", "O 1.091 -1.318 1.747", "N -1.544 0.304 1.964", "Si -2.473 1.757 1.739", "O -0.473 -0.807 -1.431", "P 0.326 0.450 -1.436", "O 0.797 0.811 0.040", "O 1.644 0.382 -2.277", "O -0.387 1.708 -1.971", "O -3.176 -0.681 -0.964", "O 3.237 -1.389 -1.178", "O -2.888 1.718 -2.146", "O 1.040 -2.859 -0.412", "H 3.489 1.293 0.915", "H 3.733 0.033 1.953", "H 0.335 1.323 3.082", "H 2.620 -2.131 -0.976", "H -1.590 -0.367 1.195", "H -2.293 2.580 2.962", "H -1.932 2.477 0.565", "H -3.932 1.550 1.529", "H 0.368 -2.332 -0.904", "H -1.720 -0.207 2.832", "H 3.432 -0.269 0.343", "H -3.629 -1.361 -1.485", "H -2.213 -0.849 -1.096", "H -3.146 0.840 -1.750", "H 2.314 -0.306 -1.959", "H 3.991 -1.769 -1.655", "H -3.163 1.678 -3.075", "H -1.439 1.707 -2.048", "H 1.062 -1.990 1.006", "H 0.746 -3.783 -0.423"], "the products' complex": ["N -1.320 1.188 1.537", "Si 0.113 1.475 0.446", "O -0.137 2.856 -0.335", "O 1.422 1.557 1.372", "N 2.658 -1.844 -0.282", "Si 3.734 -0.631 -1.115", "O -1.024 -0.058 -2.731", "P -0.592 -0.847 -1.534", "O 0.132 0.157 -0.495", "O 0.331 -2.008 -1.716", "O -1.858 -1.362 -0.699", "O -0.935 -1.608 2.061", "O 1.735 -0.958 2.244", "O -3.455 0.783 -0.338", "O -2.043 2.346 -2.132", "H -1.415 1.900 2.273", "H -2.216 1.169 1.001", "H -0.833 2.836 -1.053", "H 0.813 -1.311 2.291", "H 1.755 -1.983 -0.821", "H 4.111 -1.245 -2.402", "H 4.894 -0.427 -0.226", "H 2.929 0.588 -1.284", "H -3.219 1.434 -1.038", "H 3.102 -2.767 -0.191", "H -1.253 0.255 1.997", "H -1.410 -2.186 2.677", "H -1.292 -1.807 1.172", "H -4.420 0.800 -0.251", "H 2.170 -1.212 3.073", "H -2.287 2.920 -2.874", "H 2.381 -1.547 0.685", "H -2.568 -0.667 -0.598", "H 1.682 0.698 1.806", "H -1.682 1.504 -2.522"], "saddle 4": ["N 2.663 1.091 1.660", "Si 1.869 -0.096 0.459", "O 3.260 -0.866 0.111", "O 1.318 1.045 -0.567", "N 0.700 -0.845 1.478", "Si 0.375 -2.574 1.625", "O -3.103 -0.969 -1.125", "P -2.165 0.251 -0.857", "O -3.121 1.456 -1.047", "O -0.936 0.239 -1.718", "O -1.778 0.276 0.677", "O -1.928 -3.185 -1.764", "O 0.324 3.512 0.371", "O -2.174 3.764 -0.624", "O 0.886 -1.667 -1.085", "H 3.367 1.682 1.197", "H 3.149 0.613 2.430", "H 3.278 -1.610 -0.507", "H 0.505 0.836 -1.103", "H 0.632 -0.388 2.393", "H -0.845 -2.958 0.886", "H 1.524 -3.385 1.170", "H 0.147 -2.812 3.072", "H -2.636 -1.840 -1.380", "H -2.094 4.268 -1.450", "H -1.911 -3.310 -2.726", "H -0.994 -3.109 -1.504", "H -2.723 2.403 -0.880", "H 0.273 3.414 1.334", "H 0.708 2.666 0.053", "H -0.909 -0.152 0.925", "H -1.247 3.684 -0.268", "H 1.988 1.737 2.091", "H 0.166 -1.151 -1.519", "H 1.429 -2.021 -1.807"], "saddle 5": ["N 2.183 1.588 1.859", "Si 1.549 0.461 0.431", "O 3.040 -0.220 0.349", "O 1.135 1.846 -0.387", "N 0.281 -0.261 1.478", "Si 0.104 -2.052 1.523", "O -3.794 0.071 -1.021", "P -2.357 0.676 -0.798", "O -2.632 2.195 -1.110", "O -1.355 0.061 -1.746", "O -1.954 0.539 0.677", "O -3.833 -2.548 -0.845", "O -0.862 3.740 0.031", "O 2.942 -1.831 -1.988", "O 0.894 -0.621 -0.916", "H 2.952 2.184 1.531", "H 2.552 1.057 2.656", "H 3.226 -0.855 -0.371", "H 0.844 1.738 -1.306", "H 0.294 0.101 2.438", "H -0.924 -2.450 0.542", "H 1.398 -2.699 1.229", "H -0.340 -2.374 2.897", "H -3.821 -0.937 -0.979", "H 2.959 -2.802 -2.008", "H -3.777 -2.981 -1.713", "H -3.025 -2.825 -0.380", "H -1.970 2.829 -0.672", "H -1.085 3.889 0.963", "H -0.083 3.139 0.042", "H -0.851 0.164 1.043", "H 3.353 -1.543 -2.819", "H 1.466 2.223 2.229", "H -0.031 -0.392 -1.344", "H 1.525 -1.110 -1.515"]}, "run_times": ["search by a learned potential (OrbMol-v2) plus a model of solvation (35 atoms): 1,251 s on 32 vCPUs (AMD EPYC).", "convergence of saddles, with the descents to their ends, by B3LYP-D4 in C-PCM water, in PySCF, 7 runs (35 atoms): 941 to 1,483 s each on 16 vCPUs (AMD EPYC, Intel Xeon).", "relaxation of the lowest candidates by B3LYP-D4 in C-PCM water, in PySCF, 5 runs (35 atoms): 119 to 1,156 s each on 16 vCPUs (AMD EPYC, Intel Xeon).", "vibrations by B3LYP-D4 in C-PCM water, in PySCF, 9 runs (35 atoms): 1,257 to 3,356 s each on 32 vCPUs (AMD EPYC, Intel Xeon).", "def2-TZVPD single points in PySCF, in four functionals in SMD water, and in ωB97M-V also in C-PCM and a vacuum, 12 runs (35 atoms): 995 to 1,806 s each on 8 vCPUs (AMD EPYC, Intel Xeon).", "search by a learned potential (OrbMol-v2) plus a model of solvation, 6 runs (14 to 21 atoms): 58 to 1,065 s each on 16 vCPUs (AMD EPYC, Intel Xeon).", "relaxation of the lowest candidates by B3LYP-D4 in C-PCM water, in PySCF, 3 runs (7 to 14 atoms): 19 to 165 s each on 4 vCPUs (AMD EPYC).", "vibrations by B3LYP-D4 in C-PCM water, in PySCF, 7 runs (14 to 21 atoms): 113 to 357 s each on 16 vCPUs (AMD EPYC, Intel Xeon).", "relaxation of the lowest candidates by B3LYP-D4 in C-PCM water, in PySCF, 9 runs (15 to 21 atoms): 40 to 338 s each on 8 vCPUs (AMD EPYC).", "def2-TZVPD single points in PySCF, in four functionals in SMD water, and in ωB97M-V also in C-PCM and a vacuum, 8 runs (7 to 21 atoms): 45 to 501 s each on 4 vCPUs (AMD EPYC, Intel Xeon).", "search by a learned potential (OrbMol-v2) plus a model of solvation, 2 runs (7 to 8 atoms): 22 to 161 s each on 4 vCPUs (AMD EPYC).", "vibrations by B3LYP-D4 in C-PCM water, in PySCF, 2 runs (7 to 8 atoms): 32 to 79 s each on 4 vCPUs (AMD EPYC)."]}